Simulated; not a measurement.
{"material": "amorphous Si₆₃La₃₇ oxide", "nominal_atomic_percent": {"La": 13.14, "O": 64.48, "Si": 22.38}, "how_its_cells_were_made": "The learned potential PET-MAD-S 1.6 cooled 6 melts of about 101 atoms (starting temperature 3700 to 4200 K) at 81 to 93 K/ps, with its pressure corrected to DFT's, to 45% of their starting temperature, and then to 300 K in a few ps. VASP, in r²SCAN+rVV10 without spin, then relaxed each glass's atoms and volume at 0 K. Springs kept the hot anions from pairing. So fast a quench leaves more disorder than a real glass has, and the composition may really crystallise or unmix.", "cell": "Number 3 of 6. One cell's values scatter about the glass's.", "atoms_in_the_cell": {"La": 14, "O": 65, "Si": 22}, "structure": {"method": "A learned potential's quench, last relaxed in r²SCAN+rVV10 by our DFT code.", "cubic_cell_side_angstrom": 11.309, "positions_angstrom": {"La": [[8.41, 6.78, 7.83], [1.36, 3.08, 10.99], [2.74, 2.99, 3.43], [5.94, 0.96, 1.62], [2.2, 0.54, 6.61], [11.2, 8.55, 3.41], [11.06, 9.46, 7.7], [8.83, 3.12, 5.72], [8.02, 3.06, 9.69], [7.46, 10.73, 9.17], [3.37, 4.96, 8.27], [3.86, 7.45, 2.92], [7.37, 9.93, 5.46], [0.32, 6.6, 10.67]], "O": [[0.26, 8.87, 9.94], [0.56, 11.09, 3.0], [3.68, 7.82, 5.15], [9.09, 1.09, 8.7], [0.85, 2.26, 2.18], [4.94, 1.12, 6.03], [1.5, 2.72, 5.47], [3.91, 2.77, 10.07], [4.05, 0.95, 8.31], [6.08, 3.05, 0.29], [9.97, 0.98, 1.55], [7.87, 1.03, 11.26], [6.05, 7.04, 9.13], [1.68, 7.14, 1.64], [8.81, 9.2, 7.88], [0.88, 10.59, 0.46], [11.1, 6.03, 3.11], [2.2, 9.35, 6.91], [10.66, 8.51, 1.09], [0.71, 4.78, 1.06], [2.36, 5.3, 3.3], [4.0, 7.56, 7.75], [10.66, 2.7, 9.84], [4.78, 3.43, 7.4], [9.33, 4.07, 3.66], [5.14, 0.41, 10.78], [10.3, 1.41, 4.11], [9.22, 6.75, 10.29], [8.01, 10.53, 1.78], [8.79, 0.55, 5.98], [5.93, 6.43, 3.42], [7.89, 7.78, 1.19], [0.44, 0.45, 8.53], [0.11, 11.03, 5.87], [3.37, 9.5, 0.26], [6.75, 2.73, 5.25], [9.24, 5.49, 1.3], [9.58, 10.02, 4.36], [2.59, 0.63, 10.53], [6.45, 0.29, 4.0], [7.15, 8.73, 3.34], [4.73, 5.09, 10.46], [10.9, 6.8, 8.07], [8.31, 4.45, 7.88], [7.07, 5.71, 11.16], [10.77, 2.48, 7.17], [6.55, 1.6, 8.31], [4.96, 7.47, 0.21], [2.27, 9.31, 3.3], [2.74, 0.52, 4.36], [2.93, 0.2, 1.82], [0.11, 4.85, 6.33], [4.92, 2.21, 3.42], [11.12, 7.57, 5.64], [4.77, 9.29, 9.64], [9.67, 10.48, 10.94], [3.52, 3.56, 1.13], [8.72, 6.66, 3.57], [6.7, 9.46, 11.16], [1.96, 6.62, 6.82], [7.38, 7.45, 5.6], [1.8, 3.26, 7.96], [1.85, 5.13, 9.92], [5.41, 9.47, 1.71], [6.13, 9.28, 7.49]], "Si": [[5.72, 6.37, 10.61], [8.91, 0.11, 0.73], [2.46, 10.81, 0.4], [2.2, 10.89, 3.2], [5.23, 8.37, 8.43], [5.78, 1.61, 4.66], [5.01, 9.17, 0.0], [2.93, 7.97, 6.53], [7.21, 7.18, 3.99], [1.2, 5.73, 2.27], [10.05, 0.09, 5.09], [5.21, 1.9, 7.47], [9.56, 5.44, 2.93], [0.33, 6.45, 6.66], [4.02, 1.13, 9.92], [11.09, 1.2, 2.69], [11.02, 9.58, 11.27], [4.63, 3.64, 11.31], [10.63, 1.6, 8.62], [0.77, 3.39, 6.73], [8.41, 6.52, 0.35], [7.09, 9.13, 1.64]]}}, "density": {"method": "The volume that VASP's r²SCAN+rVV10 gave after the learned potential's quench.", "known_error": "It was 4% from the measured density (root mean square) in 45 oxide glasses and dense films.", "g_per_cm3": 4.14}, "thermal_conductivity": {"method": "Calculated by the harmonic theory of Allen and Feldman, in r²SCAN+rVV10 without spin, by our plane-wave PAW DFT code. That relaxed the cell's atoms again at its volume, to 0.003 eV/Å, and found its force constants by perturbation theory, at 500 eV and Γ. They were interpolated to 4×4×4 wavevectors, with the long-ranged forces of the Born charges. A mode's diffusivity sums its couplings to the others by the heat flux, and we gave that sum's delta function a Gaussian's standard deviation of 1.2 meV, which is four spacings of the lower half of the modes. The modes have Bose–Einstein statistics, and the structure is frozen at every temperature. Anharmonicity, the long free paths of sound waves, any electrons' heat and a film's interfaces are left out.", "known_error": "It usually reads low, and it failed its check on films. For about 55 bulk oxide glasses at room temperature, it gave a median 0.8 of the measured value, and 0.65 to 1.1 for eight in ten. About a quarter of those were measured as diffusivities, which we multiplied by our own heat capacities. For 19 oxide and nitride films the median was 0.8 too, but that range was 0.5 to 1.6, and it predicted the changes between one laboratory's films no better than assuming none. In–Zn and In–Ga–Zn oxides read 0.45 to 0.75, and no oxide of Hf or Zr could be checked. Other temperatures are nearly unchecked, and the cold values can be much lower still, as Si₃N₄'s was at 100 K.", "at_300_k_w_per_m_k": 0.656, "along_x_y_and_z_at_300_k_w_per_m_k": [0.695, 0.635, 0.636], "by_temperature_w_per_m_k": {"100 K": 0.367, "150 K": 0.483, "200 K": 0.561, "250 K": 0.615, "300 K": 0.656, "400 K": 0.71, "500 K": 0.743, "600 K": 0.765}}, "dielectric_response": {"method": "Perturbation theory in r²SCAN+rVV10 by our DFT code, on a shifted 2×2×2 mesh, with the ions' part from the harmonic modes at Γ. One soft mode can dominate that part in a cell.", "known_error": "These weren't themselves checked against measurements. In 356 oxide cells both constants were a median 2% above those of a method in VASP, whose static constant erred by about 25% against measured oxides. That one was 1.6 to 1.8 times too high for five of nine films with much La or Zr, and only 0.4 to 0.6 of the four highest measured constants, those of Nb₂O₅, SrTa₂O₆, LaLuO₃ and a bismuth borate.", "electronic_dielectric_constant": 3.03, "static_dielectric_constant": 11.3, "mean_born_charges_e": {"La": 4.01, "O": -1.96, "Si": 3.24}}, "run_times": ["r²SCAN+rVV10 relaxation, perturbation theory with a field and Allen–Feldman sums in our DFT code (101 atoms): 549 s on 16 vCPUs (AMD EPYC)."]}